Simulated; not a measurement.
{"formula": "BaAg2ZrS4", "space_group": "I222", "property": "relaxed structure and formation energy", "method": {"name": "r²SCAN+rVV10", "program": "dft", "known_error": "On compounds with a large volume per atom in our tests, it missed measured formation enthalpies by 0.06 eV per atom and volumes by 1.7% on average. Its competing phases and elements may have used any of our builds. Put on one zero, their energies agreed within 0.13 meV per atom in nine of ten, but about one magnetic run in fifty ended in another state."}, "notes": ["A learned potential took the relaxation's first steps, and DFT finished it. No distortion of lower symmetry was looked for, except any that an order of spins or orbitals brings, so the crystal may be unstable against one.", "The hull is built from a list of measured and predicted phases of these elements, in the same method. Most of those were relaxed by a learned potential and then loosely by DFT, which in a few left the potential's cell as it was.", "In our tests the cohesive energies of 22 transition metals missed by 0.4 eV per atom on average, and a compound carries its elements' errors in proportion.", "Our list of phases has no other structure of this formula, so none was compared.", "r²SCAN+rVV10 puts Cu's and Ag's filled d levels too high, so such a compound's gap is typically 0.6 to 1.1 eV too narrow, and can close."], "structure": {"cell": {"a": 6.613, "b": 7.245, "c": 8.259}, "sites": [["Ag", "4i", 0, 0, 0.3257], ["Ba", "2b", 0.5, 0, 0], ["Zr", "2d", 0, 0.5, 0], ["S", "8k", 0.1997, 0.3009, 0.1729]], "relaxed_in": "r²SCAN+rVV10", "before_relaxation": {"source": "a calculated one from the Alexandria database", "space_group": "I222", "cell": {"a": 6.625, "b": 7.44, "c": 8.414}, "sites": [["Ag", "4i", 0, 0, 0.3259], ["Ba", "2b", 0.5, 0, 0], ["Zr", "2d", 0, 0.5, 0], ["S", "8k", 0.1998, 0.3059, 0.1727]]}}, "values": {"formation_energy_eV_per_atom": -1.321, "energy_above_hull_meV_per_atom": 71, "cohesive_energy_eV_per_atom": 4.68, "band_gap_eV": 1.08, "gap_is_direct": false, "least_direct_gap_eV": 1.3, "density_g_per_cm3": 4.81, "volume_Å3_per_atom": 24.73, "magnetic_order": "none", "dimensions_of_bonding": 3, "is_polar": false, "nearest_neighbours_Å": {"Zr–S": 2.42, "Ag–S": 2.45, "Ba–S": 3.28}, "neighbours": {"Ag": "4 S (2 at 2.45 and 2 at 2.84 Å, the nearest two 179° apart) and 1 Ag at 2.88 Å [AgS₄, with angles of 86, 94, 127 and 179°]", "Ba": "8 S (4 at 3.28 and 4 at 3.34 Å) [BaS₈ triangular dodecahedron]", "Zr": "4 S at 2.42 Å [ZrS₄ tetrahedron, angles 107 to 114°]", "S": "1 Zr at 2.42 Å, 2 Ag at 2.45 and 2.84 Å and 2 Ba at 3.28 and 3.34 Å"}, "shortest_distances_of_other_pairs_Å": {"Ag–Zr": 3.61, "Ag–Ba": 3.9}, "lowest_mixture_of_other_formulas": [{"formula": "BaZrS3", "space_group": "Pnma", "share_of_atoms": 0.625, "formation_energy_eV_per_atom": -2.162, "structure_is_from": "the Materials Project"}, {"formula": "Ag2S", "space_group": "P2_1/c", "share_of_atoms": 0.375, "formation_energy_eV_per_atom": -0.107, "structure_is_from": "the Materials Project"}], "energy_above_that_mixture_meV_per_atom": 71}, "notes_on_the_results": {"notes": ["Through its 4 S, Ag shares edges with 4 Ba, and corners with 4 Ag (Ag–S–Ag 146°) and 4 Zr. Through its 8 S, Ba shares edges with 8 Ag and 2 Zr, and corners with 8 Ba and 4 Zr. Through its 4 S, Zr shares edges with 2 Ba, and corners with 8 Ag and 4 Ba.", "The formation energy is relative to fcc Ag, bcc Ba, ω-Zr (lower in r²SCAN+rVV10 than its usual form) and orthorhombic S₈.", "No moments survive from a start with parallel spins.", "The band gap is indirect, from the zone-boundary point k = (0, 0, 1) to a point near k = (0.67, 0, 0). The least direct gap lies at the zone-boundary point k = (0, 0, 1). Here k is in the reciprocal axes of the conventional cell."]}, "run_times": {"relaxation_and_ground_state": ["The learned potential PET-MAD, first guess at the structure, which DFT may not use (8 atoms): 19 s on 4 vCPUs (AMD EPYC).", "r²SCAN+rVV10 single point, 2 runs (8 atoms): 15 s (192 k-points) and 16 s (45 k-points, spin-polarised) on 4 vCPUs (AMD EPYC).", "r²SCAN+rVV10 relaxation (8 atoms, 45 k-points, 6 steps): 16 s on 4 vCPUs (AMD EPYC).", "r²SCAN+rVV10 single point with band energies, 3 runs (8 atoms, 4×4×4 k-mesh): from 11 s (bands at 12 k-points) to 26 s (bands at 70 k-points) on 4 vCPUs (AMD EPYC), summing to 50 s.", "Together these used 7.7 vCPU-minutes."]}}